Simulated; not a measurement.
{"formula": "Na3AmV2O8", "space_group": "P2_1/c", "property": "electric field gradients and quadrupole couplings", "method": {"name": "r²SCAN", "program": "dft", "known_error": "In our tests on 74 crystals, none a known magnet or with a U, 83 quadrupole couplings lay typically 10% from the measured ones, but small ones can be far off, and in four salts with nearly degenerate d orbitals Fe's Mössbauer splittings were mostly 1.6 to 3 times too large."}, "notes": ["The gradients are for atoms at rest. Vzz is the tensor's principal value of largest size. A coupling is the size of eQVzz/h, for the isotope's tabulated quadrupole moment Q (Stone, IAEA, INDC(NDS)-0833, 2021). A site's number counts its element's sites in the structure's order.", "Spin–orbit coupling is left out, which can move the gradients at and beside Am. In our tests it moved some heavy elements' by next to nothing, and Bi's in Bi₂Se₃ by over half.", "The gradients are those of the magnetic state, whose order, uneven filling of the orbitals or slight distortion can give a site a gradient or an asymmetry that the structure's symmetry forbids. Where it makes a site's atoms differ, the largest is given. An NQR line leaves out the hyperfine field of that order, which would split it.", "The remaining notes are on the crystal's structure and ground state.", "The crystal lies 9 meV per atom above another structure of this formula, one built by analogy with a form of Na₃NdV₂O₈, in space group Cc.", "Nearly all the compounds of Am from which the hull is built are copies of like elements' compounds, so a missing competing phase is likelier than usual.", "A partly filled 5f shell has several states in r²SCAN, and a calculation can end in one that is up to 0.1 eV per atom above the lowest, with another gap and another ranking of the magnetic orders. In our tests against measurement, r²SCAN bound trivalent americium too weakly, by about 0.8 eV for each Am atom, and tetravalent by 0.4. So it can make americium divalent where it really isn't.", "The ground state's moments on americium are the spins alone, without the orbital moments that spin–orbit coupling brings. In trivalent americium, the usual kind, the orbital moment cancels the spin, so americium may really have no moment.", "r²SCAN puts the filled 5f levels of americium too high and the empty ones too low, so the real gap may be much wider than r²SCAN's, as it was by 1.5 to 2 eV in our tests of three dioxides.", "The ground state's band edges weren't searched for again with spin–orbit coupling, so its gap with that may be too wide. The ground state's two gaps alone don't show whether spin–orbit coupling has inverted the bands.", "With spin–orbit coupling a gap in r²SCAN is usually too narrow, unless the bands are inverted, so it needn't be nearer the real one than the gap without.", "r²SCAN can choose the wrong magnetic order, or give one to a crystal that really has none."], "caution": "Some of these results are doubtful; see the notes after them.", "structure": {"cell": {"a": 5.513, "b": 9.985, "c": 8.915, "beta": 126.94}, "sites": [["Na", "2a", 0, 0, 0], ["Na", "4e", 0.3106, 0.1409, 0.805], ["Am", "2d", 0.5, 0, 0.5], ["V", "4e", 0.2001, 0.6805, 0.2145], ["O", "4e", 0.1387, 0.1309, 0.4893], ["O", "4e", 0.1821, 0.6493, 0.749], ["O", "4e", 0.2455, 0.5938, 0.3902], ["O", "4e", 0.4979, 0.6435, 0.2055]], "relaxed_in": "r²SCAN", "starting_structure": "a guess, made by putting other elements into another crystal's structure, with its cell estimated from like compounds, by learned potentials and a fit to DFT's volumes"}, "values": {"sites": {"Na1": {"Vzz_1e21_V_per_m2": 1.97, "asymmetry": 0.38, "Vzz_axis": "at 87° to its shortest bond (to O)", "isotope": "23Na", "quadrupole_coupling_size_MHz": 4.96, "highest_NQR_line_MHz": 2.54}, "Na2": {"Vzz_1e21_V_per_m2": 1.24, "asymmetry": 0.52, "Vzz_axis": "at 83° to its shortest bond (to O)", "isotope": "23Na", "quadrupole_coupling_size_MHz": 3.13, "highest_NQR_line_MHz": 1.63}, "Am": {"Vzz_1e21_V_per_m2": null}, "V": {"Vzz_1e21_V_per_m2": 0.84, "asymmetry": 0.99, "isotope": "51V", "quadrupole_coupling_size_MHz": 1.05, "highest_NQR_line_MHz": 0.202}, "O1": {"Vzz_1e21_V_per_m2": 2.09, "asymmetry": 0.57, "isotope": "17O", "quadrupole_coupling_size_MHz": 1.3, "highest_NQR_line_MHz": 0.368}, "O2": {"Vzz_1e21_V_per_m2": 1.96, "asymmetry": 0.53, "isotope": "17O", "quadrupole_coupling_size_MHz": 1.21, "highest_NQR_line_MHz": 0.347}, "O3": {"Vzz_1e21_V_per_m2": 0.89, "asymmetry": 0.92, "isotope": "17O", "quadrupole_coupling_size_MHz": 0.553, "highest_NQR_line_MHz": 0.148}, "O4": {"Vzz_1e21_V_per_m2": 1.75, "asymmetry": 0.66, "isotope": "17O", "quadrupole_coupling_size_MHz": 1.08, "highest_NQR_line_MHz": 0.302}}}, "ground_state": {"method": "r²SCAN", "program": "dft", "energy_above_hull_meV_per_atom": 9, "magnetic_order": "antiferromagnetic"}, "notes_on_the_results": {"notes": ["In 10²¹ V/m², Vzz comes out as +35.2 (asymmetry 0.25) at Am. That isn't given as a value, since the f shell may be partly filled, and this calculation can't be relied on for which of its orbitals are filled.", "Where the asymmetry is near 1, Vzz's sign and axis say little."]}, "run_times": {"this_property": ["r²SCAN single point with electric field gradients (56 atoms, 48 k-points, spin-polarised): 2.6 min on 16 vCPUs (Intel Xeon)."]}}